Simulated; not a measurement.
{"formula": "RbAuI3", "space_group": "C2/m", "property": "Seebeck coefficient against doping and temperature", "of": {"carriers": "holes"}, "method": {"name": "Boltzmann equation at a constant relaxation time, on HSE06's bands with spin–orbit coupling, as our own script fitted them to its levels and r²SCAN's", "program": "The DFT code and BoltzTraP2 26.3.1", "known_error": "In our tests on 16 doped crystals with gaps under 1 eV in r²SCAN, it missed 66 measured coefficients by 20 μV/K in the median, and nine in ten by under 70."}, "notes": ["BoltzTraP2 interpolated the bands from 559 k-points that symmetry leaves distinct, and misses further points near the edges by about 2 meV.", "Each mass is that of one parabolic band with as many holes and the same conductivity or Seebeck coefficient. Those are of the holes alone, and count the undoped crystal's own among them.", "While one sign of carrier conducts, the coefficient depends on how the relaxation time changes with energy, and not on its length. The second set of values has scattering in proportion to the density of states, which in doped crystals missed measurements by more, nearly always falling short, and sometimes had the wrong sign.", "The highest power factor is sought among the dopings of 10¹⁷ to 10²¹ per cm³ that give the coefficient the carriers' own sign, and leave the Fermi level within 0.5 eV of the gap.", "Doping only moves the Fermi level in the static crystal's bands, which is crude at 10²¹ per cm³. Phonon drag and polarons are left out, and whether the crystal can be so doped or so heated isn't calculated."], "caution": "Some of these results are doubtful; see the notes after them.", "values": {"net_doping_per_cm3": [1e+18, 1e+19, 1e+20, 1e+21], "seebeck_coefficient_microvolt_per_K": {"300 K": [507, 311, 137, 40], "600 K": [603, 411, 222, 65], "900 K": [57, 436, 267, 85]}, "seebeck_coefficient_with_scattering_by_density_of_states_microvolt_per_K": {"300 K": [440, 247, 83, 15], "600 K": [526, 340, 152, 21], "900 K": [-228, 334, 202, 38]}, "seebeck_coefficient_by_axis_microvolt_per_K": {"best conducting": {"300 K": [502, 306, 127, 30], "600 K": [590, 395, 205, 55], "900 K": [-102, 431, 252, 77]}, "second": {"300 K": [517, 322, 154, 47], "600 K": [621, 434, 245, 73], "900 K": [200, 435, 283, 90]}, "third": {"300 K": [505, 315, 184, 59], "600 K": [667, 471, 284, 89], "900 K": [627, 511, 317, 117]}}, "conductivity_over_relaxation_time_1e18_per_ohm_m_s": {"300 K": [0.066, 0.65, 5.8, 36], "600 K": [0.051, 0.5, 4.7, 31], "900 K": [0.12, 0.4, 3.7, 26]}, "conductivity_over_relaxation_time_by_axis_1e18_per_ohm_m_s": {"best conducting": {"300 K": [0.13, 1.3, 12, 52], "600 K": [0.095, 0.94, 8.5, 46], "900 K": [0.18, 0.69, 6.3, 39]}, "second": {"300 K": [0.059, 0.59, 5.5, 49], "600 K": [0.053, 0.53, 5.1, 42], "900 K": [0.16, 0.47, 4.4, 34]}, "third": {"300 K": [0.0048, 0.046, 0.4, 6.7], "600 K": [0.0049, 0.049, 0.5, 5.5], "900 K": [0.0083, 0.05, 0.49, 4.7]}}, "undoped_seebeck_coefficient_microvolt_per_K": {"600 K": -229, "900 K": -188}, "undoped_seebeck_coefficient_with_scattering_by_density_of_states_microvolt_per_K": {"600 K": -468, "900 K": -376}, "undoped_seebeck_coefficient_by_axis_microvolt_per_K": {"best conducting": {"600 K": -445, "900 K": -309}, "second": {"600 K": 28, "900 K": -46}, "third": {"600 K": 850, "900 K": 616}}, "undoped_conductivity_over_relaxation_time_1e18_per_ohm_m_s": {"600 K": 0.0061, "900 K": 0.12}, "undoped_conductivity_over_relaxation_time_by_axis_1e18_per_ohm_m_s": {"best conducting": {"600 K": 0.01, "900 K": 0.22}, "second": {"600 K": 0.0077, "900 K": 0.15}, "third": {"600 K": 0.00021, "900 K": 0.0053}}, "undoped_carriers_of_each_sign_per_cm3": {"600 K": 4.1e+16, "900 K": 9.9e+17}, "fermi_level_below_the_valence_band_top_eV": {"300 K": [-0.09, -0.03, 0.05, 0.22], "600 K": [-0.24, -0.12, 0.01, 0.21], "900 K": [-0.39, -0.24, -0.06, 0.18]}, "conductivity_mass_in_electron_masses": {"300 K": [0.43, 0.43, 0.48, 0.79], "600 K": [0.56, 0.56, 0.6, 0.91], "900 K": [0.72, 0.72, 0.76, 1.1]}, "seebeck_mass_in_electron_masses": {"300 K": [1.1, 1.1, 1.2, 1.3], "600 K": [1.2, 1.2, 1.3, 1.1], "900 K": [1.2, 1.2, 1.2, 1.0]}, "highest_power_factor_over_relaxation_time_1e10_W_per_m_K2_s": {"300 K": 11, "600 K": 26, "900 K": 33}, "doping_at_that_power_factor_per_cm3": {"300 K": 1e+20, "600 K": 2e+20, "900 K": 3e+20}, "seebeck_coefficient_at_that_power_factor_microvolt_per_K": {"300 K": 139, "600 K": 158, "900 K": 181}, "gap_of_these_bands_eV": 0.79}, "structure": {"cell": {"a": 13.411, "b": 7.923, "c": 8.559, "beta": 119.11}, "sites": [["Rb", "4i", 0.2265, 0, 0.7223], ["Au", "2a", 0, 0, 0], ["Au", "2d", 0, 0.5, 0.5], ["I", "4i", 0.2221, 0, 0.1485], ["I", "8j", 0.0355, 0.2625, 0.3094]], "relaxed_in": "r²SCAN+rVV10", "starting_structure": "a measured one from the Crystallography Open Database"}, "ground_state": {"method": "r²SCAN+rVV10", "program": "dft", "energy_above_hull_meV_per_atom": 0, "magnetic_order": "none"}, "notes_on_the_results": {"notes": ["The bands are r²SCAN's, corrected by a fit to HSE06's own levels at 49 k-points. Near the edges the fit misses a point that is left out of it by about 6 meV, on average.", "The bands have a gap of 0.79 eV, against a gap of 0.51 eV in r²SCAN with spin–orbit coupling.", "Within 0.3 eV of their top, the valence bands have maxima at a point near k = (0.67, 0, −0.46) (2 valleys) and at a point near k = (0, 0.4, 0) (2 valleys, 0.10 eV lower). Here k is in the reciprocal axes of the conventional cell. Valleys with a barrier of under 15 meV between them count as one.", "The undoped crystal's own electrons and holes change the coefficient by 10 μV/K or more up to 10¹⁹ per cm³ at 900 K, and the second set's often at heavier doping and lower temperature too. Those values hang on the gap, and on giving electrons and holes the same relaxation time.", "The undoped values hang on the gap, and the coefficient above all on the assumption that electrons and holes have the same relaxation time. At 600 K they hold only for a perfect crystal, since a real one's defects can outnumber so few carriers. At 300 K the gap is too wide for the sums to give them.", "The values without an axis are for grains of all orientations side by side. In so low a symmetry the axes are the conductivity's principal ones, which are found anew at each doping and temperature. It can conduct under 5% as well along the third as it does at best, so the coefficient there is of little use, and a few carriers of the other sign can set it.", "The remaining notes are on the crystal's structure and ground state.", "In our tests on compounds of Rh, Ir, Pd, Pt or Au with oxygen or a halogen, so narrow a gap in r²SCAN+rVV10 was typically 45 to 65% narrower than HSE06's, which may itself be too wide."]}, "run_times": {"this_property": ["r²SCAN single point, 2 runs (10 atoms): 11 s (24 k-points) and 30 s (100 k-points) on 4 vCPUs (AMD EPYC).", "r²SCAN single point with band energies, 2 runs (10 atoms, 60 k-points): 12 s (bands at 59 k-points) and 18 s (bands at 118 k-points) on 16 vCPUs (AMD EPYC).", "r²SCAN single point with band energies, 3 runs (10 atoms, 60 k-points): from 23 s (bands at 15 k-points) to 30 s (bands at 30 k-points) on 4 vCPUs (AMD EPYC), summing to 77 s.", "r²SCAN+SOC single point with band energies, 11 runs (10 atoms, 48 k-points): from 14 s (bands at 7 k-points) to 68 s (bands at 99 k-points) on 16 vCPUs, summing to 7.1 min.", "Gaussian-process model of a hybrid's correction to the bands, 4 runs: 2 to 3 s each on 4 vCPUs (AMD EPYC), summing to 11 s.", "HSE06+SOC single point with band energies, 6 runs (10 atoms, 16 k-points, light settings): from 61 s to 88 s (both of those: bands at 9 k-points) on 32 vCPUs (AMD EPYC), summing to 7.6 min.", "BoltzTraP2, band interpolation and Boltzmann transport (10 atoms, 7 bands, 559 irreducible k-points): 22 s on 4 vCPUs (AMD EPYC).", "BoltzTraP2, band interpolation and search for valleys (10 atoms, 7 bands, 559 irreducible k-points): 15 s on 4 vCPUs (AMD EPYC).", "Together these used 6.3 vCPU-hours."]}}